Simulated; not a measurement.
{"formula": "Y2Mg2Ge3", "space_group": "C2/m", "property": "plasma frequency and Fermi velocity", "method": {"name": "r²SCAN", "program": "The DFT code and BoltzTraP2 26.3.1", "known_error": "In our tests on 28 metals, its plasma frequencies missed the measured ones by 13% in the median and were mostly too high, most of all in the magnets Fe and FeSn, at 1.7 and 2.6 times the measured."}, "notes": ["BoltzTraP2 interpolated the bands from 1326 irreducible k-points. The sums over the Fermi surface are at 300 K, without spin–orbit coupling. The plasma frequency is Drude's, unscreened. All electrons are taken to have one mean free path λ, which isn't calculated. Correlations that make electrons heavier are left out."], "values": {"plasma_frequency_eV": 2.83, "rms_fermi_velocity_1e5_m_per_s": 4.39, "resistivity_times_mean_free_path_1e-16_ohm_m2": 28.7, "lowest_plasma_frequency_eV": 2.21, "highest_plasma_frequency_eV": 3.22, "resistivity_times_mean_free_path_along_best_axis_1e-16_ohm_m2": 22.4, "resistivity_times_mean_free_path_along_worst_axis_1e-16_ohm_m2": 44.5}, "structure": {"cell": {"a": 15.373, "b": 4.303, "c": 12.019, "beta": 125.95}, "sites": [["Y", "4i", 0.1099, 0, 0.4529], ["Y", "4i", 0.2307, 0, 0.8298], ["Mg", "4i", 0.0891, 0, 0.1595], ["Mg", "4i", 0.45, 0, 0.174], ["Ge", "4i", 0.136, 0, 0.9815], ["Ge", "4i", 0.3344, 0, 0.6758], ["Ge", "4i", 0.4196, 0, 0.3797]], "relaxed_in": "r²SCAN", "starting_structure": "a calculated one from the Alexandria database"}, "ground_state": {"method": "r²SCAN", "program": "dft", "energy_above_hull_meV_per_atom": 63, "magnetic_order": "none"}, "notes_on_the_results": {"notes": ["The plasma frequency is 3.22 eV at 5° from a, 2.94 along b and 2.21 at 5° from the normal to the ab plane, with a root mean square of 2.83. On their own k-mesh, these sums have 0.36 states per eV and atom at the Fermi level.", "The resistivity times λ is 22.4 × 10⁻¹⁶ Ω m² at 8° from a, 26.9 along b and 44.5 at 8° from the normal to the ab plane, with a harmonic mean of 28.7."]}, "run_times": {"this_property": ["r²SCAN single point with band energies, 7 runs (14 atoms, 144 k-points): from 13 s (bands at 69 k-points) to 74 s (bands at 1,326 k-points) on 16 vCPUs, summing to 4.4 min.", "BoltzTraP2, band interpolation and Boltzmann transport, 4 runs (14 atoms, 6 bands): from 2 s (69 irreducible k-points) to 8 s (1,326 irreducible k-points) on 4 vCPUs (AMD EPYC), summing to 16 s.", "Together these used 71 vCPU-minutes."]}}